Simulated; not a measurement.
{"molecule": "SeOCl", "what": "The cross section and rate for the ionisation of chlorooxoselenium by electrons, with its polarisability, in the gas", "formula": "ClOSe", "about": "Each species is calculated as one molecule in vacuum, in its lowest form found. Molecules are chosen to fill series, and some have never been made.", "series": ["The ions of MOCl, in the gas", "The ions of Se(O)X, in the gas", "The ions of SeOₙCl, in the gas", "The ions of SeOClₙ, in the gas"], "method": {"structure": "The lowest form found of the neutral, a doublet, from starts that the learned potential OrbMol-v2 proposed. It was relaxed in ωB97X-D3(BJ), in PySCF.", "cross_section": "The binary-encounter-Bethe (BEB) model of Kim and Rudd (Phys. Rev. A 50, 3954), a formula with no fitted constant, on the binding and kinetic energies of Hartree–Fock orbitals from PySCF 2.15.1. Those are in def2-TZVP. The level with the largest share (85%) of the orbital that ωB97X-D3(BJ)'s ion lacks is moved to ωB97M-V's vertical ionisation energy, as is any that lies above that, and the others keep Hartree–Fock's energies, which are often too deep. The rates depend strongly on those levels, so they're rougher than the peak. It's the total over all the ions that a collision gives, but leaves out excitation followed by autoionisation. Orbitals of like energies are listed together. Atoms beyond Ne have that basis uncontracted, and SBKJC core potentials, after Huo and Kim (Chem. Phys. Lett. 319, 576). Ionisation from those cores is left out.", "on_G₀W₀'s_levels": "The same sum, on ωB97X-D3(BJ)'s orbitals in that basis, with their binding energies from PySCF's G₀W₀ (density-fitted, by analytic continuation), and with no level moved. Each estimates a band of the photoelectron spectrum, without spin–orbit coupling, though beyond about 20 eV a real band often breaks up into satellites. Levels that DFT puts deeper than 40 eV only keep DFT's energies, and are marked so. A level's make-up is Löwdin's, in the free atoms' orbitals. Each spin has levels of its own, which only roughly stand for the ion's multiplets.", "dipole_and_polarisability": "ωB97M-V without its VV10 term, in PySCF, with all electrons in x2c-TZVPPall and diffuse functions. The polarisability is the electronic part alone, from the dipole in small static fields."}, "checks_against_measurements": ["On 13 measured peak cross sections of main-group molecules (etchants, CO2 and halides of Si, Ga, Ge and Sn), BEB on Hartree–Fock's levels is off by a mean of 1.54 Å² (20.6%), and it misses the limits that were set beforehand (20% in values, 50% in their differences, and 85% of those with the right sign). Its mean signed error is -9.8%, and its largest is 3.71 Å². Its differences between related molecules are 38% off, and 10 of the 11 that are clearly not zero have the right sign. On those 13, BEB on G₀W₀'s levels is off by 22.7%, and misses the limits too. On 7 more (alcohols, oxides of nitrogen and C2H2), which are too few to judge, the two are off by 12.5% and 20.6%, or 16.1% and 19.5% with a rough value for SiMe4.", "The rates, and the cross sections away from the peak, aren't checked.", "On 240 measured photoelectron bands up to 20 eV, of 50 small closed-shell molecules with no metal (matched in order), G₀W₀ is off by a mean of 0.24 eV (1.6%) and at most 1.0 eV, which passes the limit of 3% that was set beforehand. On 58 measured first bands of closed shells, many with heavy atoms, G₀W₀ is off by a mean of 0.15 eV (1.3%) and at most 0.5 eV, which passes the limit of 3% that was set beforehand. Radicals' aren't checked.", "On 16 measured polarisabilities (of hydrides, halides, three metallocenes and OsO4), ωB97M-V is off by a mean of 0.31 Å³ (3.6%), which passes the limit of 6% that was set beforehand, as do its trends. It had no case like this one, so this counts as unchecked."], "vertical_ionisation_energy_eV": {"ωB97M-V": 9.73, "PBE0-D3(BJ)": 9.76, "r²SCAN-D4": 9.62, "B2GP-PLYP-D3(BJ)": 9.48, "CCSD(T)": 9.47}, "Hartree–Fock_orbitals_[binding_eV,kinetic_eV,electrons]": [[10.5, 27.0, 1, "moved to the ionisation energy"], [11.4, 27.7, 1], [12.6, 36.0, 1], [13.0, 26.8, 1], [13.1, 31.9, 1], [13.4, 35.9, 1], [14.0, 21.2, 1], [14.0, 24.7, 1], [15.9, 41.6, 1], [16.7, 39.1, 1], [16.7, 47.7, 1], [17.3, 44.7, 1], [18.5, 57.6, 1], [23.3, 31.9, 1], [24.7, 28.5, 1], [30.6, 16.6, 2], [36.2, 59.7, 1], [38.7, 70.0, 1], [561.4, 794.7, 2]], "BEB_cross_section_Å²": {"10 eV": 0.0206, "12 eV": 0.21, "15 eV": 0.931, "20 eV": 2.62, "30 eV": 5.07, "50 eV": 7.15, "70 eV": 7.63, "100 eV": 7.46, "200 eV": 5.94, "500 eV": 3.49, "1000 eV": 2.11}, "its_peak": {"eV": 76, "Å²": 7.65}, "BEB_rate_coefficient_for_Maxwellian_electrons_m³_per_s": {"kT = 2 eV": {"value": 1.5e-16, "with_the_methods'_highest_and_lowest_ionisation_energies": [1.4e-16, 1.6e-16]}, "kT = 3 eV": {"value": 1.3e-15, "with_the_methods'_highest_and_lowest_ionisation_energies": [1.3e-15, 1.4e-15]}, "kT = 5 eV": {"value": 9.2e-15, "with_the_methods'_highest_and_lowest_ionisation_energies": [9.2e-15, 9.5e-15]}, "kT = 10 eV": {"value": 5e-14, "with_the_methods'_highest_and_lowest_ionisation_energies": [5e-14, 5.1e-14]}}, "on_G₀W₀'s_levels": {"G₀W₀_levels_[binding_eV,kinetic_eV,electrons,make-up]": [[9.7, 35.5, 1, "57% Se 4p, 25% O 2p"], [11.5, 49.3, 1, "62% O 2p, 27% Cl 3p"], [11.8, 33.8, 1, "60% Cl 3p, 31% O 2p"], [11.9, 49.9, 1, "61% O 2p, 29% Cl 3p"], [12.3, 28.2, 2, "84% Cl 3p"], [12.7, 32.7, 1, "75% Cl 3p, 22% O 2p"], [13.5, 26.8, 1, "38% Se 4p, 35% Cl 3p"], [14.4, 40.4, 1, "45% O 2p, 29% Se 4p"], [14.8, 40.1, 2, "50% O 2p, 34% Se 4p"], [15.2, 34.0, 1, "34% Cl 3p, 30% O 2p"], [15.5, 35.9, 1, "34% O 2p, 32% Cl 3p"], [20.9, 31.7, 1, "48% Se 4s"], [21.7, 30.5, 1, "49% Se 4s"], [26.2, 19.1, 2, "74% Cl 3s"], [30.8, 57.5, 1, "60% O 2s, 23% Se 4s"], [31.6, 60.5, 1, "63% O 2s, 21% Se 4s"], [524.0, 793.9, 2, "100% O 1s", "DFT's"]], "BEB_cross_section_Å²": {"10 eV": 0.0179, "12 eV": 0.182, "15 eV": 1.11, "20 eV": 3.09, "30 eV": 5.81, "50 eV": 8.09, "70 eV": 8.58, "100 eV": 8.35, "200 eV": 6.62, "500 eV": 3.87, "1000 eV": 2.34}, "its_peak": {"eV": 74, "Å²": 8.59}, "BEB_rate_coefficient_for_Maxwellian_electrons_m³_per_s": {"kT = 2 eV": 1.7e-16, "kT = 3 eV": 1.5e-15, "kT = 5 eV": 1.1e-14, "kT = 10 eV": 5.8e-14}, "agreement": "Its first level, at 9.72 eV, is within 1% of ωB97M-V's vertical ionisation energy. Its peak is 12% above that on Hartree–Fock's levels, and its rate at kT = 3 eV is 17% above theirs."}, "in_ωB97M-V": {"dipole_moment_D": 2.41, "mean_polarisability_Å³": 6.89}, "atoms_in_ωB97X-D3(BJ)_Å": "Se 0.000 0.000 0.000; O -0.528 -0.209 1.513; Cl 1.814 -1.177 -0.176", "run_times": ["ωB97X-D3(BJ) relaxations of a neutral species, with its vibrations, and its single points in four functionals and with spin–orbit coupling, and its ions at that structure, its Hartree–Fock orbitals and its dipole in small fields, in PySCF (3 atoms): 141 s on 4 vCPUs (AMD EPYC).", "ωB97X-D3(BJ) single points of a neutral and its cation, with the neutral's Hartree–Fock orbitals and G0W0 levels, in PySCF (3 atoms): 36 s on 4 vCPUs (AMD EPYC)."]}